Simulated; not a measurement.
{"formula": "CaBi2O(PO4)2", "space_group": "Pnma", "property": "refractive index and optical absorption", "method": {"name": "r²SCAN with spin–orbit coupling, by independent particles, with the shift that would give HSE06's gap without the coupling, and without excitons, local fields or phonons", "program": "dft", "known_error": "In our tests it missed 15 measured gaps of compounds of Tl, Pb or Bi by 0.4 eV on average, mostly too low, and eight refractive indices were 4% too high."}, "notes": ["Each transition is smeared by 0.1 eV, which limits how well an onset is placed.", "Local fields, which are strong in a molecule or a molecular ion, would lower the index most along its bonds, and can halve the birefringence.", "The remaining notes are on the crystal's structure and ground state.", "With spin–orbit coupling a gap in r²SCAN is usually too narrow, so it needn't be nearer the real one than the gap without."], "caution": "The crystal's structure or ground state is in some doubt; see the notes after the results.", "values": {"refractive_index_at_long_wavelengths": 1.96, "electronic_permittivity": 3.84, "refractive_index_at_589_nm": 2.02, "refractive_index_at_589_nm_by_polarisation": {"along a": 2.06, "along b": 2.05, "along c": 1.95}, "birefringence_at_long_wavelengths": 0.103, "birefringence_at_589_nm": 0.111, "abbe_number": 20, "onset_of_direct_absorption_at_1_per_μm_eV": 3.45, "onset_above_band_gap_eV": 0.07, "onset_of_direct_absorption_at_10_per_μm_eV": 3.96, "direct_absorption_at_589_nm_per_μm": 0, "efficiency_of_an_ideal_solar_cell_0.5_μm_thick_by_direct_absorption_percent": 1.0}, "structure": {"cell": {"a": 15.967, "b": 7.074, "c": 7.006}, "sites": [["Ca", "4c", 0.2208, 0.25, 0.0738], ["Bi", "4a", 0, 0, 0], ["Bi", "4c", 0.1156, 0.25, 0.592], ["P", "4c", 0.3056, 0.25, 0.5775], ["P", "4c", 0.4167, 0.25, 0.0896], ["O", "4c", 0.0811, 0.25, 0.8887], ["O", "4c", 0.243, 0.25, 0.7483], ["O", "4c", 0.2497, 0.25, 0.3992], ["O", "4c", 0.4678, 0.25, 0.9061], ["O", "4c", 0.4807, 0.25, 0.2628], ["O", "8d", 0.1414, 0.5677, 0.0877], ["O", "8d", 0.141, 0.577, 0.6046]], "relaxed_in": "r²SCAN", "starting_structure": "a calculated one from the Materials Project"}, "ground_state": {"method": "r²SCAN", "program": "dft", "energy_above_hull_meV_per_atom": 70, "magnetic_order": "none"}, "notes_on_the_results": {"notes": ["Every transition is moved up by 0.80 eV, which without the coupling would make the least direct gap 3.91 eV, as in HSE06. The coupling narrows r²SCAN's least direct gap by 0.49 eV, to 2.61 eV, which the shift makes 3.42 eV. It narrows r²SCAN's band gap by 0.49 eV, and the same change turns the 3.87 eV in HSE06 into 3.38 eV.", "Some polarisation reaches 1 per μm at 3.42 eV, and at 3.85 eV all of them do, a spread of 0.43 eV. By axis, it is first reached at 3.84 eV along a, 3.42 eV along b and 3.85 eV along c. In between, the strongest absorption falls back to 1.3 per μm, at 3.76 eV.", "Up to 10 eV, the mean ε₂, smoothed by 0.1 eV, has peaks of 1.8 at 4.2 eV, 2.9 at 5.5 eV, 3.5 at 6.7 eV and 3.8 at 7.4 eV.", "Without the coupling, by the same functional and shift, absorption would reach 1 per μm at 4.00 eV, which is 0.13 eV above its band gap of 3.87 eV; the spread between polarisations would be 0.51 eV; the index at 589 nm would be 1.96; the Abbe number would be 28.6; a film's efficiency would be 0.0%.", "The remaining notes are on the crystal's structure and ground state.", "The ground state's band edges weren't searched for again with spin–orbit coupling, so its gap with that may be too wide.", "Without spin–orbit coupling, a wide gap in r²SCAN of an oxide of Bi is typically within about 10% of the measured edge of absorption."]}, "run_times": {"this_property": ["r²SCAN single point (56 atoms, 18 k-points): 60 s on 4 vCPUs (Intel Xeon Platinum 8488C).", "HSE06 single point with band energies (56 atoms, 8 k-points, bands at 4 k-points): 58 s on 32 vCPUs (Intel Xeon).", "r²SCAN+SOC single point with band energies (56 atoms, 18 k-points, with a search for the band edges over many further k-points): 48 s on 16 vCPUs (AMD EPYC).", "r²SCAN+SOC single point with independent-particle optics (56 atoms, 36 k-points, 288-point k-mesh for the optics, 792 bands): 26 min on 16 vCPUs (Intel Xeon).", "r²SCAN single point with independent-particle optics, 2 runs (56 atoms, 396 bands): 70 s (24 k-points, k·p interpolation between the k-points) and 2.0 min (36 k-points, 288-point k-mesh for the optics) on 16 vCPUs (AMD EPYC).", "Together these used 8.5 vCPU-hours."]}}